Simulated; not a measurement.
{"formula": "InAl7N8", "space_group": "Cm", "property": "a dopant's or impurity's charge states, levels and formation energy", "of": {"defect": "Na on Al's site", "site": ["Al", "2a", 0.0872, 0, 0.6678]}, "series": ["Guests on Al's site in InAl7N8 (Cm)", "Na on Al's site in different crystals"], "results": {"r²SCAN": {"method": {"name": "r²SCAN supercell at one k-point, searched from several starting structures in PBEsol, corrected for its size, and set against HSE06's band edges, with the energies of the states that are stable or nearly so from a larger supercell of 128 atoms", "program": "VASP 6.6.1 for the supercells and the alignment of the band edges, and our DFT code for the host's permittivities, gap in HSE06 and competing phases, with our own scripts for the search, the relaxations and the size correction", "known_error": "As it's run here, against 16 measured levels of s and p elements on a site (12 in Si or Ge), this method was 0.09 eV off on average, or 7% of the gap (34% at worst), where guessing mid-gap is 31% off. That passed our mark. It gave no value for 2 more. The tests of the method as it's run here weren't blind: the calculation, and our rules for which values count, were refined after results on those cases had been seen, though nothing was fitted to them. Localised holes have come out as much as 0.8 eV too deep, which for Zn in Ga₂O₃ was 108% of the measured depth. Formation energies were checked only for 8 interstitial 3d metals in Si, and were 0.43 eV (16%) from measured ones on average, and mostly too low.", "formation_energies": "They are VASP's, all lowered by 0.01 eV, which is our DFT code's difference from it on single points at a charge of −2, each with its own elements. That is because VASP's PAW files here are lighter."}, "values": {"host_band_gap_in_HSE06_eV": 4.53, "stable_charges": [0, -1, -2], "further_charges_may_be_stable": true, "transition_levels": [{"charges": "0/-1", "above_valence_band_eV": null, "below_conduction_band_eV": null}, {"charges": "-1/-2", "rests_on": "the carrier's orbital in the distorted cell without it, which avoids self-interaction", "above_valence_band_eV": 2.02, "below_conduction_band_eV": 2.51, "kind": "hole localised at the defect"}], "formation_energy_with_fermi_level_at_valence_band_top_eV": {"0": null, "-1": 5.93, "-2": 7.95}, "formation_energy_with_fermi_level_in_mid_gap_eV": 3.42, "growth_for_these_energies": {"chemical_potentials_from_elements_at_0_K_eV": {"Na": -0.84, "Al": -3.06}, "in_equilibrium_with": ["the phases into which the crystal would decompose, in its place", "elemental In", "solid InN from the Materials Project", "solid NaIn₄ (structure by analogy)", "solid AlN from the Materials Project"]}, "unpaired_electrons": {"-1": 1, "-2": 0}, "capture_of_a_carrier": {"charge_before": -1, "captures": "electron", "zero_phonon_line_eV": 2.51, "relaxation_energy_eV": 0.63, "mean_phonon_energy_meV": 73, "huang_rhys_factor": 8.6, "classical_barrier_to_nonradiative_capture_eV": 1.41, "emission_peak_if_radiative_eV": 1.88, "emission_width_at_300_K_eV": 0.53}}, "bader_charges": {"method": "Bader's partition of r²SCAN's density in our DFT code, on VASP's structures and spins, in units of e. They are usually much smaller than formal charges.", "by_the_cell's_charge": {"−2": {"guest": 0.81, "atom_that_it_replaces": 2.49, "nearest_neighbours": [{"element": "N", "count": 4, "mean_charge": -2.38, "in_the_perfect_crystal": -2.44}]}}}, "second_code": {"method": "Our DFT code repeated the stable states in r²SCAN as single points on VASP's structures and spins, with its own PAW files and its own energies of the elements. It then searched each for a lower electronic state, with the spin free and the atoms held. The structures, the band edges, any change in a larger supercell and any hydrogen-like estimate are taken from the first calculation, so those aren't checked. For a localised carrier only the closed shell at its structure was repeated, since its energy is taken from that.", "levels_above_valence_band": {"(−1/−2)": {"VASP_eV": 2.02, "dft_eV": 2.0, "difference_as_percent_of_the_gap": -0.5}}, "formation_energy_from_the_elements_in_mid_gap": {"VASP_eV": 5.65, "dft_eV": 5.64, "difference_as_percent": -0.1}, "search_by_charge": {"−2": "It found no state more than 0.05 eV lower."}}}, "HSE06": {"method": {"name": "HSE06 supercell at one k-point, with the atoms relaxed from where r²SCAN left them after a search in PBEsol, and from its own state with a further hole, and corrected for its size, with r²SCAN's changes of energy in a larger supercell of 128 atoms", "program": "Our DFT code, after the semilocal runs in VASP 6.6.1, with our own scripts for the search, the relaxations and the size correction", "known_error": "As it's run here, against 18 measured levels of s and p elements on a site (13 in Si or Ge), this method was 0.08 eV off on average, or 9% of the gap (36% at worst), and mostly too high, where guessing mid-gap is 32% off. That passed our mark. The tests of the method as it's run here weren't blind: the calculation, and our rules for which values count, were refined after results on those cases had been seen, though nothing was fitted to them. It usually binds a localised hole less deeply than the study in r²SCAN does."}, "values": {"host_band_gap_eV": 4.54, "stable_charges": [1, 0, -1, -2], "further_charges_may_be_stable": true, "transition_levels": [{"charges": "+1/0", "above_valence_band_eV": 0.51, "below_conduction_band_eV": 4.03}, {"charges": "0/-1", "above_valence_band_eV": 1.1, "below_conduction_band_eV": 3.44}, {"charges": "-1/-2", "above_valence_band_eV": 1.68, "below_conduction_band_eV": 2.86}], "capture_of_a_carrier": {"charge_before": -1, "captures": "electron", "zero_phonon_line_eV": 2.86, "relaxation_energy_eV": 0.7, "mean_phonon_energy_meV": 71, "huang_rhys_factor": 9.9, "classical_barrier_to_nonradiative_capture_eV": 1.67, "emission_peak_if_radiative_eV": 2.16, "emission_width_at_300_K_eV": 0.56}}}, "DD-RSH-CAM": {"method": {"name": "DD-RSH-CAM supercell at one k-point, with the atoms relaxed from where r²SCAN left them after a search in PBEsol, and from its own state with a further hole, and corrected for its size, with r²SCAN's changes of energy in a larger supercell of 128 atoms", "program": "Our DFT code, after the semilocal runs in VASP 6.6.1, with our own scripts for the search, the relaxations and the size correction", "known_error": "As it's run here, against 16 measured levels of s and p elements on a site (13 in Si or Ge), this method was 0.10 eV off on average, or 10% of the gap (42% at worst), and mostly too high, where guessing mid-gap is 31% off. That passed our mark. It gave no value for 2 more. The tests of the method as it's run here weren't blind: the calculation, and our rules for which values count, were refined after results on those cases had been seen, though nothing was fitted to them. Localised holes have come out over 1 eV too deep, which for Li in MgO is over 150% of the measured depth."}, "values": {"host_band_gap_eV": 5.22, "stable_charges": [4, 1, 0, -1, -2], "further_charges_may_be_stable": true, "transition_levels": [{"charges": "+4/+1", "above_valence_band_eV": 0.2, "below_conduction_band_eV": 5.01}, {"charges": "+1/0", "above_valence_band_eV": 1.13, "below_conduction_band_eV": 4.08}, {"charges": "0/-1", "above_valence_band_eV": 1.72, "below_conduction_band_eV": 3.5}, {"charges": "-1/-2", "above_valence_band_eV": 2.33, "below_conduction_band_eV": 2.88}]}}}, "formation_energy_from_the_elements_in_mid_gap": {"about": "The guest comes from its element at 0 K, and any atom that it replaces returns to its own, so no compound limits their chemical potentials. The Fermi level is in the middle of HSE06's gap, and each method has its own lowest charge there. The elements have r²SCAN's structures and magnetic orders in each method, but for weak moments and moves worth under 0.05 eV, and any change that r²SCAN found in a larger supercell is added in each, unless the notes on HSE06 say otherwise. Unless it's noted otherwise, the r²SCAN and rev-vdW-DF2 values are VASP's, shifted by our DFT code's difference from it on single points in r²SCAN. The HSE06 value comes from the same code and supercells as its levels, with no dispersion forces. The rev-vdW-DF2 value comes from single points in VASP on r²SCAN's structures and spins, at each charge within 0.5 eV of the lowest in r²SCAN. HSE06's and rev-vdW-DF2's formation energies haven't been checked against measurements.", "r²SCAN": {"program": "VASP, shifted towards our DFT code", "charge": -2, "energy_eV": 5.64}, "HSE06": {"program": "our DFT code", "charge": -2, "energy_eV": 5.66, "by_charge_with_fermi_level_at_valence_band_top_eV": {"+1": 6.91, "0": 7.42, "−1": 8.52, "−2": 10.2}}, "rev-vdW-DF2": {"program": "VASP, shifted towards our DFT code", "charge": -2, "energy_eV": 5.58}, "agreement": {"on_the_sign": "they agree", "spread_eV": 0.08, "spread_as_percent_of_the_mean_size": 1}}, "explaining_quantities": {"about": "These are for the first supercell, and the charges that came out stable, except those whose energy is only an estimate. Each functional relaxes from the last one's structure, and stops once it's predicted to gain under 8 meV more (16 in r²SCAN, after its first step), so distances may be a few hundredths of an Å off its own minimum, or still the last one's. One k-point can split bonds that should be equal, by as much as 6% for a soft centre in a narrow gap, and so a splitting of that size doesn't show a real distortion. A guest's move off its site may be false too. Orbitals are Kohn–Sham ones at the supercell's one k-point, which misses the band edges, and count from that functional's own valence-band top with no correction for the cell's charge, so they aren't transition levels. The nearest atoms needn't all be bonded.", "host_band_edges_on_r²SCAN's_structure_with_the_mean_potentials_aligned": {"r²SCAN": {"valence_band_top_eV": 0.0, "conduction_band_bottom_eV": 3.81}, "HSE06": {"valence_band_top_eV": -0.63, "conduction_band_bottom_eV": 3.9}}, "host_static_permittivity_in_r²SCAN_principal_values": [8.3, 8.3, 9.5], "r²SCAN": {"moments_and_shares": "within VASP's atomic spheres", "nearest_atoms_of_the_replaced_atom_Å": {"N": [1.89, 1.92, 1.92, 1.92]}, "by_charge": {"-1": {"nearest_atoms_Å": {"N": [2.21, 2.21, 2.25, 2.26]}, "guest_off_its_site_Å": 0.03, "largest_move_of_a_host_atom_Å": 0.39, "percent_of_the_trapped_carrier_on_the_guest": 2}, "-2": {"nearest_atoms_Å": {"N": [2.2, 2.22, 2.22, 2.26]}, "guest_off_its_site_Å": 0.04, "largest_move_of_a_host_atom_Å": 0.35, "the_cell's_moment_μB": 0, "highest_filled_orbital": {"eV": 0.55, "percent_on_the_guest": 2}, "lowest_empty_orbital": {"eV": 4.81, "percent_on_the_guest": 0}}}}, "HSE06": {"moments_and_shares": "Hirshfeld's and Voronoi's, in our DFT code", "nearest_atoms_of_the_replaced_atom_Å": {"N": [1.89, 1.92, 1.92, 1.92]}, "by_charge": {"+1": {"nearest_atoms_Å": {"N": [2.24, 2.24, 2.24, 2.26]}, "guest_off_its_site_Å": 0.06, "largest_move_of_a_host_atom_Å": 0.37, "the_cell's_moment_μB": 3, "moment_on_the_guest_μB": 0.07, "highest_filled_orbital": {"eV": 0.24, "percent_on_the_guest": 9}, "lowest_empty_orbital": {"eV": 1.28, "percent_on_the_guest": 4}}, "0": {"nearest_atoms_Å": {"N": [2.21, 2.24, 2.27, 2.29]}, "guest_off_its_site_Å": 0.03, "largest_move_of_a_host_atom_Å": 0.4, "the_cell's_moment_μB": 2, "moment_on_the_guest_μB": 0.05, "highest_filled_orbital": {"eV": 0.34, "percent_on_the_guest": 4}, "lowest_empty_orbital": {"eV": 1.54, "percent_on_the_guest": 5}}, "-1": {"nearest_atoms_Å": {"N": [2.21, 2.21, 2.25, 2.29]}, "guest_off_its_site_Å": 0.02, "largest_move_of_a_host_atom_Å": 0.41, "the_cell's_moment_μB": 1, "moment_on_the_guest_μB": 0.03, "highest_filled_orbital": {"eV": 0.42, "percent_on_the_guest": 4}, "lowest_empty_orbital": {"eV": 1.76, "percent_on_the_guest": 4}}, "-2": {"nearest_atoms_Å": {"N": [2.2, 2.22, 2.22, 2.26]}, "guest_off_its_site_Å": 0.04, "largest_move_of_a_host_atom_Å": 0.35, "the_cell's_moment_μB": 0, "highest_filled_orbital": {"eV": 0.5, "percent_on_the_guest": 3}, "lowest_empty_orbital": {"eV": 5.58, "percent_on_the_guest": 1}}}}, "DD-RSH-CAM": {"moments_and_shares": "Hirshfeld's and Voronoi's, in our DFT code", "nearest_atoms_of_the_replaced_atom_Å": {"N": [1.89, 1.92, 1.92, 1.92]}, "by_charge": {"+4": {"nearest_atoms_Å": {"N": [2.18, 2.25, 2.43, 2.53]}, "guest_off_its_site_Å": 0.37, "largest_move_of_a_host_atom_Å": 2.82, "the_cell's_moment_μB": 2, "moment_on_the_guest_μB": 0.04, "highest_filled_orbital": {"eV": 0.05, "percent_on_the_guest": 6}, "lowest_empty_orbital": {"eV": 2.87, "percent_on_the_guest": 10}}, "+1": {"nearest_atoms_Å": {"N": [2.25, 2.26, 2.26, 2.26]}, "guest_off_its_site_Å": 0.08, "largest_move_of_a_host_atom_Å": 0.38, "the_cell's_moment_μB": 3, "moment_on_the_guest_μB": 0.08, "highest_filled_orbital": {"eV": 0.2, "percent_on_the_guest": 7}, "lowest_empty_orbital": {"eV": 2.4, "percent_on_the_guest": 8}}, "0": {"nearest_atoms_Å": {"N": [2.21, 2.24, 2.28, 2.29]}, "guest_off_its_site_Å": 0.03, "largest_move_of_a_host_atom_Å": 0.4, "the_cell's_moment_μB": 2, "moment_on_the_guest_μB": 0.06, "highest_filled_orbital": {"eV": 0.37, "percent_on_the_guest": 4}, "lowest_empty_orbital": {"eV": 2.72, "percent_on_the_guest": 7}}, "-1": {"nearest_atoms_Å": {"N": [2.21, 2.21, 2.26, 2.3]}, "guest_off_its_site_Å": 0.02, "largest_move_of_a_host_atom_Å": 0.4, "the_cell's_moment_μB": 1, "moment_on_the_guest_μB": 0.03, "highest_filled_orbital": {"eV": 0.42, "percent_on_the_guest": 4}, "lowest_empty_orbital": {"eV": 2.89, "percent_on_the_guest": 5}}, "-2": {"nearest_atoms_Å": {"N": [2.2, 2.23, 2.23, 2.26]}, "guest_off_its_site_Å": 0.04, "largest_move_of_a_host_atom_Å": 0.36, "the_cell's_moment_μB": 0, "highest_filled_orbital": {"eV": 0.51, "percent_on_the_guest": 3}, "lowest_empty_orbital": {"eV": 6.36, "percent_on_the_guest": 1}}}}}, "structure": {"host": {"relaxed_in": "r²SCAN", "relaxed_by": "our DFT code", "cell": {"a": 10.17, "b": 6.315, "c": 7.464, "beta": 132.77}, "sites": [["In", "2a", 0, 0, 0], ["Al", "2a", 0.0872, 0, 0.6678], ["Al", "2a", 0.5008, 0, 0.0076], ["Al", "2a", 0.5767, 0, 0.6676], ["Al", "4b", 0.2497, 0.2528, 0.5039], ["Al", "4b", 0.3373, 0.2498, 0.1753], ["N", "2a", 0.2086, 0, 0.0022], ["N", "2a", 0.277, 0, 0.6695], ["N", "2a", 0.6919, 0, 0.0059], ["N", "2a", 0.7506, 0, 0.6437], ["N", "4b", 0.0273, 0.2674, 0.1858], ["N", "4b", 0.439, 0.2528, 0.5054]], "starting_structure": "an ordered model of a disordered alloy, made by putting other elements into a structure from the Materials Project or the Crystallography Open Database and relaxing it with the learned potential PET-OMat"}, "defect_in_r²SCAN": {"supercell_vectors_Å": [[-5.07, 6.315, 5.478], [5.07, 6.315, -5.478], [-5.1, 6.315, -5.481]], "the_16_nearest_atoms_from_the_guest_by_charge_Å": {"-1": [["N", -0.78, -1.79, -1.04], ["N", -0.78, 1.79, -1.04], ["N", 2.25, 0.0, 0.03], ["N", -0.56, 0.0, 2.19], ["Al", 2.52, 1.59, -0.91], ["Al", 2.52, -1.59, -0.91], ["In", -2.62, 0.0, 1.74], ["Al", -0.04, -1.61, -2.71], ["Al", -0.04, 1.61, -2.71], ["Al", -0.1, -3.17, -0.05], ["Al", -0.1, 3.17, -0.05], ["Al", 2.57, 0.0, 1.86], ["Al", -2.6, -1.59, -0.96], ["Al", -2.6, 1.59, -0.96], ["Al", 0.01, 1.65, 2.83], ["Al", 0.01, -1.65, 2.83]], "-2": [["N", -0.53, 0.0, 2.14], ["N", -0.82, -1.8, -1.01], ["N", -0.82, 1.8, -1.01], ["N", 2.26, 0.0, 0.06], ["Al", 2.5, 1.59, -0.85], ["Al", 2.5, -1.59, -0.85], ["Al", -0.08, -1.62, -2.66], ["Al", -0.08, 1.62, -2.66], ["In", -2.55, 0.0, 1.81], ["Al", 2.49, 0.0, 1.91], ["Al", -0.14, -3.16, 0.01], ["Al", -0.14, 3.16, 0.01], ["Al", -2.63, -1.58, -0.89], ["Al", -2.63, 1.58, -0.89], ["Al", -0.05, 1.58, 2.86], ["Al", -0.05, -1.58, 2.86]]}}}, "notes": {"on all the methods": ["Charges from +4 to −2 were calculated, in a supercell of 64 atoms whose images lie 9.8 Å apart. There, at one mean-value k-point, away from Γ, VASP relaxed 158 defect structures with PBEsol, and then, with r²SCAN, the best at each charge that the defect held. A relaxation stops, often at its first step in the second functional, once it is predicted to gain under 4 meV more in the first or 8 meV in the second (16 after its first step), and that gain is counted. One that runs out of steps may have up to 50 meV left. The size correction (after Kumagai and Oba) uses a static permittivity of 8.3 to 9.5 by axis. Of the structures in PBEsol, 48 began from random distortions on the reported site, at charges of +4, +3, +2, +1, 0 and −2, and 36 of these came to no usable end. Where PBEsol left other forms near the best there, the lowest few were relaxed in r²SCAN too. Last, ten in PBEsol began from the best structure of a nearby charge. That stage found no clearly lower state that is counted. Each of three sites of Al had its own search through the charges. The numbers here are for the site Al1, on which the defect costs least in PBEsol at a charge of −2. Of the five sites that Al has, only three were calculated.", "The levels on the other sites are only for information, and are from r²SCAN's energies in the first supercell, counted from HSE06's valence-band top. On Al5 it costs 0.22 eV more in mid-gap, and has (0/−1) unsettled at 1.24 eV; (−1/−2) at 2.07 eV. On Al4 it costs 0.70 eV more in mid-gap, and has (0/−1) unsettled at 1.30 eV; (−1/−2) at 2.15 eV.", "Only the nearest neighbours are listed, so longer bonds may be left out.", "An element's sites are numbered in the order in which the structure lists them.", "Every value leaves out spin–orbit coupling, which in r²SCAN hardly changes the host's gap.", "The host was relaxed with its symmetry kept. On a coarser k-mesh that both codes took, VASP's gap with the supercell's PAW files differs from our DFT code's in HSE06 by −0.011 eV (−0.2%), and in DD-RSH-CAM by −0.041 eV (−0.8%). The conduction-band bottom is set by our DFT code's gap, so depths below it from VASP's cells would change by as much against VASP's own.", "DD-RSH-CAM's share of exact exchange comes from the electronic permittivity in r²SCAN, and wasn't made self-consistent. Fitted to the screening in the random-phase approximation on r²SCAN's bands, its inverse range is 1.43 Å⁻¹.", "The search can still miss a lower structure. In 91 settled defects of a random sample, twelve further random starting structures at each charge that they held lowered the least energy at some Fermi level by over 0.1 eV in 11, in r²SCAN's first supercell. The median of those falls was 0.4 eV (17% of the gap), and the largest 1.9 eV. Counting unstable charges too, 27 of 424 states fell by over 0.1 eV. This record's values include no such further random structures.", "To scale any error here, 0.1 eV is 2.2% of this crystal's gap in HSE06. The tests and other runs of ours that the methods' notes cite mostly used earlier builds of the programs."], "on r²SCAN": ["Aligned by the mean electrostatic potential, HSE06's valence-band top lies 0.63 eV below r²SCAN's, and its conduction-band bottom 0.09 eV above r²SCAN's, whose gap is 3.81 eV with the supercell's settings. Unless it is said below, a deep level stays put while those edges move, so its depth changes by that edge's shift.", "With r²SCAN, VASP also relaxed the states that are stable or nearly so in a larger supercell, of 128 atoms whose images lie 12.0 Å apart, and corrected them likewise. That changed their energies by +0.05 eV at −1 with the hole trapped and +0.13 eV at −2. The results include those changes, while the structures and the relaxation that follows a capture are the first cell's. Any other charge takes the change of the nearest one that was repeated without a trapped carrier. Counting from the valence-band top, the first cell alone gave (0/−1) not settled; (−1/−2) at 1.94 eV. A still larger cell might move the formation energy by up to as much again, either way.", "The level (0/−1) isn't given: a further hole may well be held like the one before it, but this method can't show how deeply. At the level (−1/−2) the hole is localised on a single N (one with 2 Al, 1 In and 1 Na neighbours). Its energy is taken from the orbital that it empties, in the distorted cell with that orbital filled, since r²SCAN would spread it out, and moves with the valence-band top from r²SCAN to HSE06. It isn't known whether the defect can turn positive.", "At a charge of −2, it has 4 N at 2.20 to 2.26 Å, where Al had 4 N at 1.89 to 1.92 Å. At a charge of −1 the defect has the localised hole. 67% of its orbital is on one N. The N's 2 bonds to Al, of 1.80 Å, lengthen by 0.06 Å, its bond to In, of 2.05 Å, lengthens by 0.05 Å, and its bond to Na, of 2.20 Å, lengthens by 0.06 Å.", "By these energies the crystal can't form from N₂ at 1000 K and 1 bar (−1.03 eV for N), so, of the growths that its competing phases allow, the one that needs the least of that gas is taken, whether or not it is the best. These energies put the crystal 45 meV per atom above its competing phases of other formulas, so it is taken as level with them, which narrows the chemical potentials' range or fixes them.", "At a charge of −1 the defect can capture an electron from the conduction-band bottom, which frees 2.51 eV. The atoms then move, by 1.4 amu^½ Å in mass-weighted distance, and give 0.63 eV to phonons, so the emission peaks at 1.88 eV. Of that relaxation, 0.23 eV is the correction for the cell's size, mostly for the ions' polarisation beyond it. The motion and its forces are only those within the cell. By the forces that set off that motion, the phonons' mean energy is 73 meV, and so the Huang–Rhys factor is 8.6. That makes the band 0.50 eV wide at half its height in the cold, and 0.53 eV at 300 K. The two states' parabolas cross 1.4 eV up, which is the classical barrier to capture without light. Any error in HSE06's gap passes into these energies. Stiff modes rule the phonons' mean energy, so the Huang–Rhys factor is a lower bound. In our tests of an earlier version of this method in GaN, emission peaks were 0.15 to 0.9 eV too low, or 4 to 26% of its gap.", "These further numbers aren't settled. States at a charge of +1 and 0 aren't counted, since this method can't put a further, loosely held hole on the same footing as the trapped first one. If they are counted, then by r²SCAN's own states, at +4, +3, +2, +1, 0, −1 and −2, without the trapped one, (+1/0) lies 0.89 eV above the valence-band top, (0/−2) lies 1.22 eV above the valence-band top and the metastable (0/−1) lies 1.32 eV above the valence-band top. A carrier in a wide orbital is counted from its band edge there, and moves with it from r²SCAN to HSE06. The energy of so spread a hole depends on the cell. At its one k-point, the perfect crystal's highest filled level lies 0.08 eV below the valence-band top.", "These numbers aren't settled, and are only for information. With the Fermi level at the valence-band top, the formation energy came out at 5.73 eV or less at a charge of 0. A bound isn't a run's energy, but that of the next charge with a weakly bound carrier added.", "With the Fermi level less than 0.56 eV below the conduction-band bottom its energy is below zero, so it would form until it had pushed the Fermi level back.", "The supercell's shape and volume were held, and the strain around this Na reaches its images, so the formation energies may be too high or too low.", "HSE06 often makes so wide a gap too narrow, by a few tenths of an eV or, in the widest, by over 2 eV, so levels may lie further from one edge or both than is given, and one just inside the true gap may be missed. The edges' error also passes into the formation energies of charged states, and of those with a shallow or localised carrier.", "The chemical potentials rest on energies at 0 K in r²SCAN, by our DFT code, of the elements, the host and any competing phases, each relaxed within its symmetry and searched for lower magnetic states in small cells. Those phases were picked from lists of known and predicted crystals by earlier calculations and learned potentials' estimates, so one may have been missed. Unmeasured cells that seem to be only the host with a little of the guest weren't counted.", "The potentials depend on a compound of which our lists have no measured structure. If it isn't really so stable, the defect would usually cost less."], "on HSE06": ["Our DFT code then relaxed the perfect cell and nine of the defect's structures in HSE06, on the same lattice. The perfect cell's atoms moved by up to 0.01 Å, which gained 0.01 eV, and the defect's structures were given the same moves beforehand. The valence-band top and the gap of 4.54 eV are HSE06's by our DFT code for the crystal's own cell, whose atoms were relaxed likewise, but on a k-mesh and with its symmetry kept. That widened the gap by 0.01 eV.", "At each structure's end our DFT code searched for a lower electronic state, with the net spin free. The atoms were held in that search, so it can miss a state that is lower only once they have moved. For the states that count it found none more than 0.03 eV lower.", "At a charge of 0 the defect was also relaxed from this hybrid's state at a charge of −1, with a further hole put on another N nearby, which gave the state that counts, whose gain on relaxing is from there. It takes the larger supercell's change at −1, whatever is said of its own charge.", "With r²SCAN, VASP also relaxed the states that are stable or nearly so in a larger supercell, of 128 atoms whose images lie 12.0 Å apart, and corrected them likewise. That changed their energies by +0.05 eV at −1 and +0.13 eV at −2. HSE06 wasn't run in that cell, and its energies at those charges are given the same changes. Any other charge takes the change of the nearest one that was repeated without a trapped carrier. Where its own hole is spread and not trapped, that state takes the change of the one without it.", "As the Fermi level rises through the gap, the defect's charge goes from +1 to 0, then −1, then −2. (+1/0) lies 0.51 eV above the valence-band top and 4.03 eV below the conduction-band bottom. (0/−1) lies 1.10 eV above the valence-band top and 3.44 eV below the conduction-band bottom. (−1/−2) lies 1.68 eV above the valence-band top and 2.86 eV below the conduction-band bottom.", "Counting from the valence-band top, the study from r²SCAN's energies, in HSE06's gap of 4.53 eV on r²SCAN's structure, has (0/−1) not settled; (−1/−2) at 2.02 eV. That study's energy at a charge of −1 isn't plain r²SCAN's, whose self-interaction tends to spread a carrier. The trapped hole's energy is taken from its orbital, as calculated in the same structure without that carrier.", "At a charge of −2, it has 4 N at 2.20 to 2.26 Å, where Al had 4 N at 1.89 to 1.92 Å. At a charge of −1, with one unpaired electron and 68% of the atoms' spin on one N, it has 4 N at 2.21 to 2.29 Å, where Al had 4 N at 1.89 to 1.92 Å. At a charge of 0, with two unpaired electrons and 67% of the atoms' spin on two N, it has 4 N at 2.21 to 2.29 Å, where Al had 4 N at 1.89 to 1.92 Å. At a charge of +1, with three unpaired electrons and 73% of the atoms' spin on four N, it has 4 N at 2.25 Å, where Al had 4 N at 1.89 to 1.92 Å.", "At a charge of +2 it can rearrange, but the best such structure that was found misses being stable by 0.64 eV where it comes nearest: it has 4 N at 2.12 to 2.30 Å, where Al had 4 N at 1.89 to 1.92 Å, and lies 0.4 Å off the site, and 2 N atoms have moved 1.1 to 1.3 Å off their sites, and two N have formed a bond of 1.26 Å.", "The defect's own relaxation in HSE06 gained 0.06 eV at +4, 0.15 eV at +3, 0.07 eV at +2, 0.01 eV at +1, 0.30 eV at 0, 0.01 eV at −1 and 0.00 eV at −2. With self-interaction taken out, the study in r²SCAN traps a hole 2.02 eV from the valence-band top, at a charge of −1. Methods can differ by half an eV or more on such a carrier, even on one structure.", "At a charge of −1 the defect can capture an electron from the conduction-band bottom, which frees 2.86 eV. The atoms then move, by 1.5 amu^½ Å in mass-weighted distance, and give 0.70 eV to phonons, so the emission peaks at 2.16 eV. Of that relaxation, 0.21 eV is the correction for the cell's size, mostly for the ions' polarisation beyond it. The motion and its forces are only those within the cell. By the forces that set off that motion, the phonons' mean energy is 71 meV, and so the Huang–Rhys factor is 9.9. That makes the band 0.52 eV wide at half its height in the cold, and 0.56 eV at 300 K. The two states' parabolas cross 1.7 eV up, which is the classical barrier to capture without light. Any error in HSE06's gap passes into these energies. Stiff modes rule the phonons' mean energy, so the Huang–Rhys factor is a lower bound. This hybrid's light, as it's calculated here, wasn't checked against measurement.", "HSE06 often makes so wide a gap too narrow, by a few tenths of an eV or, in the widest, by over 2 eV, so levels may lie further from one edge or both than is given, and one just inside the true gap may be missed.", "The search can miss holes that are trapped on separate anions, and the hybrid was given a further start for them only where its notes say so, on one choice of atoms. So a state with several holes may lie lower than any here, by some tenths of an eV or more, which would move or add levels on the valence band's side.", "A further hole began with its spin parallel to the others. "], "on DD-RSH-CAM": ["Our DFT code then relaxed the perfect cell and nine of the defect's structures in DD-RSH-CAM, on the same lattice. The perfect cell's atoms moved by up to 0.01 Å, which gained 0.01 eV, and the defect's structures were given the same moves beforehand. The valence-band top and the gap of 5.22 eV are DD-RSH-CAM's by our DFT code for the crystal's own cell, whose atoms were relaxed likewise, but on a k-mesh and with its symmetry kept. That widened the gap by 0.01 eV. DD-RSH-CAM's share of exact exchange falls from 100% at short range to 22% at long range, which is the inverse of the crystal's electronic permittivity, and is half way between at 0.3 Å.", "At each structure's end our DFT code searched for a lower electronic state, with the net spin free. The atoms were held in that search, so it can miss a state that is lower only once they have moved. For the states that count it found none more than 0.03 eV lower.", "At a charge of 0 the defect was also relaxed from this hybrid's state at a charge of −1, with a further hole put on another N nearby, which gave the state that counts, whose gain on relaxing is from there. It takes the larger supercell's change at −1, whatever is said of its own charge.", "With r²SCAN, VASP also relaxed the states that are stable or nearly so in a larger supercell, of 128 atoms whose images lie 12.0 Å apart, and corrected them likewise. That changed their energies by +0.05 eV at −1 and +0.13 eV at −2. DD-RSH-CAM wasn't run in that cell, and its energies at those charges are given the same changes. Any other charge takes the change of the nearest one that was repeated without a trapped carrier. Where its own hole is spread and not trapped, that state takes the change of the one without it.", "As the Fermi level rises through the gap, the defect's charge goes from +4 to +1, then 0, then −1, then −2. (+4/+1) lies 0.20 eV above the valence-band top and 5.01 eV below the conduction-band bottom.", "Counting from the valence-band top, the study from r²SCAN's energies, in HSE06's gap of 4.5 eV, has (0/−1) not settled; (−1/−2) at 2.02 eV. That puts (−1/−2) 2.51 eV below HSE06's conduction-band bottom. That study's energy at a charge of −1 isn't plain r²SCAN's, whose self-interaction tends to spread a carrier. The trapped hole's energy is taken from its orbital, as calculated in the same structure without that carrier.", "At a charge of −2, it has 4 N at 2.20 to 2.26 Å, where Al had 4 N at 1.89 to 1.92 Å. At a charge of −1, with one unpaired electron and 73% of the atoms' spin on one N, it has 4 N at 2.21 to 2.30 Å, where Al had 4 N at 1.89 to 1.92 Å. At a charge of 0, with two unpaired electrons and 72% of the atoms' spin on two N, it has 4 N at 2.21 to 2.29 Å, where Al had 4 N at 1.89 to 1.92 Å. At a charge of +1, with three unpaired electrons and 71% of the atoms' spin on three N, it has 4 N at 2.26 Å, where Al had 4 N at 1.89 to 1.92 Å. At a charge of +4, with two unpaired electrons and 62% of the atoms' spin on two N, it has 4 N at 2.18 to 2.53 Å, where Al had 4 N at 1.89 to 1.92 Å, and lies 0.4 Å off the site, and one N atom has moved 2.8 Å off its site, and two N have formed a bond of 1.15 Å.", "At a charge of +2 it can rearrange, but the best such structure that was found misses being stable by 0.58 eV where it comes nearest: it has 4 N at 2.12 to 2.30 Å, where Al had 4 N at 1.89 to 1.92 Å, and lies 0.4 Å off the site, and 2 N atoms have moved 1.1 to 1.3 Å off their sites, and two N have formed a bond of 1.24 Å.", "The defect's own relaxation in DD-RSH-CAM gained 0.28 eV at +4, 0.31 eV at +3, 0.13 eV at +2, 0.11 eV at +1, 0.28 eV at 0, 0.24 eV at −1 and 0.01 eV at −2. With self-interaction taken out, the study in r²SCAN traps a hole 2.02 eV from the valence-band top, at a charge of −1. Methods can differ by half an eV or more on such a carrier, even on one structure.", "Of that relaxation, 0.18 eV is the correction for the cell's size, mostly for the ions' polarisation beyond it. The motion and its forces are only those within the cell. By the forces that set off that motion, the phonons' mean energy is 73 meV, and so the Huang–Rhys factor is 9.0. That makes the band 0.51 eV wide at half its height in the cold, and 0.55 eV at 300 K. The two states' parabolas cross 1.9 eV up, which is the classical barrier to capture without light. Any error in DD-RSH-CAM's gap passes into these energies. Stiff modes rule the phonons' mean energy, so the Huang–Rhys factor is a lower bound. This hybrid's light, as it's calculated here, wasn't checked against measurement.", "That near the valence-band top, and at so high a charge, (+4/+1) may not lie in the gap at all, given the error of the correction for the cell's size.", "The search can miss holes that are trapped on separate anions, and the hybrid was given a further start for them only where its notes say so, on one choice of atoms. So a state with several holes may lie lower than any here, by some tenths of an eV or more, which would move or add levels on the valence band's side.", "A further hole began with its spin parallel to the others. "]}, "run_times": ["HSE06 single point, with a search for lower states, in our DFT code, 2 runs (64 atoms): 96 to 165 s each on 8 vCPUs (AMD EPYC, Intel Xeon).", "HSE06 relaxation, with a search for lower states, in our DFT code, 10 runs (64 atoms): 173 to 998 s each on 8 vCPUs (AMD EPYC, Intel Xeon).", "HSE06 band edges of the host in our DFT code (16 atoms): 20 s on 16 vCPUs (AMD EPYC).", "HSE06 relaxation of the host's own cell in our DFT code (16 atoms): 82 s on 8 vCPUs (Intel Xeon).", "HSE06 band edges of the host in our DFT code (16 atoms): 69 s on 8 vCPUs (Intel Xeon).", "DD-RSH-CAM single point, with a search for lower states, in our DFT code, 2 runs (64 atoms): 147 to 427 s each on 8 vCPUs (Intel Xeon).", "DD-RSH-CAM relaxation, with a search for lower states, in our DFT code, 10 runs (64 atoms): 239 to 2,976 s each on 8 vCPUs (AMD EPYC, Intel Xeon).", "DD-RSH-CAM band edges of the host in our DFT code (16 atoms): 29 s on 16 vCPUs (AMD EPYC).", "DD-RSH-CAM relaxation of the host's own cell in our DFT code (16 atoms): 123 s on 8 vCPUs (Intel Xeon).", "DD-RSH-CAM band edges of the host in our DFT code (16 atoms): 55 s on 8 vCPUs (Intel Xeon).", "HSE06 single point of a reference in our DFT code, 2 runs (1 atoms): 12 to 16 s each on 8 vCPUs (AMD EPYC).", "r²SCAN single point, with a search for lower states, in our DFT code, 3 runs (64 atoms): 45 to 55 s each on 8 vCPUs (Intel Xeon).", "r²SCAN single point of a reference in our DFT code, 2 runs (1 atoms): 2 to 3 s each on 8 vCPUs (AMD EPYC)."]}